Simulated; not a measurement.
{"formula": "DyBi2O4I", "space_group": "P4/mmm", "property": "electronic permittivity and Born charges", "method": {"name": "HSE06 perturbation theory, with the ions held, on the structure from r²SCAN", "program": "our DFT code", "known_error": "In our tests of HSE06 on 19 crystals without moments, the electronic permittivity was typically 2% from the measured one, and at worst 35% too low, but no tested crystal had 4f in the core."}, "notes": ["The indices and the reflectance, at normal incidence, hold well below the gap and above the vibrations, and the polarisability is by Clausius and Mossotti's relation. A single permittivity is a mean over directions, and the single index and the reflectance follow from the mean electronic permittivity. The principal indices are listed lowest first, and the birefringence is their spread.", "Tensors have x along a and y in the plane of a and b, and a Born tensor is that of the atom at its site's listed position, with a row for each direction of the field.", "The structure's stability wasn't tested in HSE06.", "The values leave out spin–orbit coupling.", "The remaining notes are on the crystal's structure and ground state.", "Dy is calculated as trivalent, with its 4f electrons held in the core, so their moment and levels are left out. Its PAW file is pslibrary's, regenerated with an added f projector that was set by agreement with VASP.", "The gap in r²SCAN is typically 20 to 30% too narrow, by our tests.", "With spin–orbit coupling a gap in r²SCAN is usually too narrow, so it needn't be nearer the real one than the gap without.", "The ground state's values with spin–orbit coupling are our DFT code's without it, plus the changes that VASP finds in r²SCAN, since our DFT code can't add it with our PAW files that hold 4f electrons in the core."], "caution": "The crystal's structure or ground state is in some doubt; see the notes after the results.", "values": {"electronic_permittivity": 5.68, "refractive_index": 2.38, "principal_refractive_indices": [2.262, 2.442, 2.442], "birefringence": 0.18, "reflectance_below_the_gap": 0.167, "electronic_polarisability_Å3_per_formula_unit": 21.5, "electronic_permittivity_tensor": [[5.96, 0, 0], [0, 5.96, 0], [0, 0, 5.12]], "born_charges_e": [{"site": "Dy", "mean": 4.35, "tensor": [[3.7, 0, 0], [0, 3.7, 0], [0, 0, 5.64]]}, {"site": "Bi", "mean": 4.49, "tensor": [[5.23, 0, 0], [0, 5.23, 0], [0, 0, 3.02]]}, {"site": "O", "mean": -2.89, "tensor": [[-4.02, 0, 0], [0, -2.2, 0], [0, 0, -2.46]]}, {"site": "I", "mean": -1.77, "tensor": [[-1.73, 0, 0], [0, -1.73, 0], [0, 0, -1.84]]}]}, "structure": {"cell": {"a": 3.907, "c": 9.677}, "sites": [["Dy", "1a", 0, 0, 0], ["Bi", "2h", 0.5, 0.5, 0.2543], ["O", "4i", 0, 0.5, 0.1414], ["I", "1b", 0, 0, 0.5]], "relaxed_in": "r²SCAN", "starting_structure": "a measured one from the Crystallography Open Database"}, "ground_state": {"method": "r²SCAN", "program": "our DFT code", "energy_above_hull_meV_per_atom": 0, "magnetic_order_without_4f_moments": "none"}, "notes_on_the_results": {"notes": ["The remaining notes are on the crystal's structure and ground state.", "The ground state's band edges weren't searched for again with spin–orbit coupling, so its gap with that may be too wide."]}, "run_times": {"this_property": ["Our DFT code, HSE06 single point (8 atoms, 32 k-points): 22 s on 16 vCPUs (AMD EPYC).", "Our DFT code, HSE06 DFPT permittivity and Born charges with their ground state (8 atoms, 32 k-points, 400-point k-mesh for the field's response in a reduced basis, 576-point k-mesh for the sum of the electric susceptibility, 18-point k-mesh for the exact exchange in that response): 7.5 min on 32 vCPUs (AMD EPYC).", "Together these used 4.1 vCPU-hours."]}}